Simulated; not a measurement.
{"series": "dissociative adsorption, as the reaction changes (crystal: In₀.₅Ga₀.₅P; face: (110); cover of the other sites: none; at two bonded surface atoms (bare Ga and bare P))", "what_changes": "the reaction", "about": "These values are gathered from the members' own records, and the series may have further members that aren't given here. A pair of members is compared in the methods that have both. The methods disagree on it if two put it in opposite orders, each by more than any stated margin, and it's otherwise too close to tell if one is within that margin. Signs are counted likewise. A percentage is null where the mean size is within the margin. Agreement between methods doesn't show that they're right.", "quantities": [{"quantity": "the barrier from the lowest earlier minimum on the surface to the saddle, in eV", "methods_and_checks": ["Plane-wave PAW DFT on slabs in the DFT code, with no zero-point terms. A learned potential proposed the structures, r²SCAN+rVV10 converged them, and any other method is a single point on those. This sort of step missed our check against measurements. Against 3 measured activation energies of hydrides' and HCl's sticking on Si(001) and Ge(001), with zero-point terms added and the lowest of our mechanisms for each, r²SCAN+rVV10 was off by 0.33 eV on average (98% of their mean size), and too low in each. On the same structures the error was 0.26 eV (77%) in HSE06-D3(BJ), 0.21 eV (62%) in rev-vdW-DF2, 0.19 eV (57%) in RPBE. An apparent activation energy of sticking is only a rough measure of the saddle's energy from the gas. RPBE has no dispersion term, so can put a state that dispersion binds, as it does a large adsorbed molecule, far too high. The methods' agreement is therefore also counted without it."], "members": [{"member": "AsH₃(g) → AsH₂* + H*", "r²SCAN+rVV10": 1.03, "HSE06-D3(BJ)": 1.08, "rev-vdW-DF2": 0.99, "RPBE": 0.98, "ωB97M-V": 1.37}, {"member": "Ga(CH₃)₃(g) → Ga(CH₃)₂* + CH₃*", "note": "A path with no barrier was found."}, {"member": "PH₃(g) → PH₂* + H*", "r²SCAN+rVV10": 1.19, "HSE06-D3(BJ)": 1.25, "rev-vdW-DF2": 1.15, "RPBE": 1.13, "ωB97M-V": 1.52}], "agreement": {"margin": 0.03, "all methods but RPBE": {"on_each_member's_sign": {"agree": 2, "disagree": 0}, "on_each_pair's_order": {"agree": 1, "disagree": 0}}, "all methods": {"on_each_member's_sign": {"agree": 2, "disagree": 0}, "on_each_pair's_order": {"agree": 1, "disagree": 0}}, "HSE06-D3(BJ) against r²SCAN+rVV10": {"on_each_member's_sign": {"agree": 2, "disagree": 0}, "on_each_pair's_order": {"agree": 1, "disagree": 0}, "mean_difference": 0.055, "mean_absolute_difference_as_percent_of_the_mean_size": 5.0, "mean_absolute_difference_in_changes_between_members_as_percent_of_their_mean_size": 6.3}, "rev-vdW-DF2 against r²SCAN+rVV10": {"on_each_member's_sign": {"agree": 2, "disagree": 0}, "on_each_pair's_order": {"agree": 1, "disagree": 0}, "mean_difference": -0.04, "mean_absolute_difference_as_percent_of_the_mean_size": 3.6, "mean_absolute_difference_in_changes_between_members_as_percent_of_their_mean_size": 0.0}, "ωB97M-V against r²SCAN+rVV10": {"on_each_member's_sign": {"agree": 2, "disagree": 0}, "on_each_pair's_order": {"agree": 1, "disagree": 0}, "mean_difference": 0.335, "mean_absolute_difference_as_percent_of_the_mean_size": 30.2, "mean_absolute_difference_in_changes_between_members_as_percent_of_their_mean_size": 6.3}, "RPBE against r²SCAN+rVV10": {"on_each_member's_sign": {"agree": 2, "disagree": 0}, "on_each_pair's_order": {"agree": 1, "disagree": 0}, "mean_difference": -0.055, "mean_absolute_difference_as_percent_of_the_mean_size": 5.0, "mean_absolute_difference_in_changes_between_members_as_percent_of_their_mean_size": 6.3}}}, {"quantity": "the largest rise on the whole way from the reactants to the products, any desorption included, in eV", "methods_and_checks": ["Plane-wave PAW DFT on slabs in the DFT code, with no zero-point terms. A learned potential proposed the structures, r²SCAN+rVV10 converged them, and any other method is a single point on those. This sort of step missed our check against measurements. Against 3 measured activation energies of hydrides' and HCl's sticking on Si(001) and Ge(001), with zero-point terms added and the lowest of our mechanisms for each, r²SCAN+rVV10 was off by 0.33 eV on average (98% of their mean size), and too low in each. On the same structures the error was 0.26 eV (77%) in HSE06-D3(BJ), 0.21 eV (62%) in rev-vdW-DF2, 0.19 eV (57%) in RPBE. An apparent activation energy of sticking is only a rough measure of the saddle's energy from the gas. RPBE has no dispersion term, so can put a state that dispersion binds, as it does a large adsorbed molecule, far too high. The methods' agreement is therefore also counted without it."], "members": [{"member": "AsH₃(g) → AsH₂* + H*", "r²SCAN+rVV10": 1.03, "HSE06-D3(BJ)": 1.08, "rev-vdW-DF2": 0.99, "RPBE": 0.98, "ωB97M-V": 1.37}, {"member": "Ga(CH₃)₃(g) → Ga(CH₃)₂* + CH₃*", "note": "A path with no barrier was found. The rise from the adsorbed complex is unknown."}, {"member": "PH₃(g) → PH₂* + H*", "r²SCAN+rVV10": 1.19, "HSE06-D3(BJ)": 1.25, "rev-vdW-DF2": 1.15, "RPBE": 1.13, "ωB97M-V": 1.52}], "agreement": {"margin": 0.03, "all methods but RPBE": {"on_each_member's_sign": {"agree": 2, "disagree": 0}, "on_each_pair's_order": {"agree": 1, "disagree": 0}}, "all methods": {"on_each_member's_sign": {"agree": 2, "disagree": 0}, "on_each_pair's_order": {"agree": 1, "disagree": 0}}, "HSE06-D3(BJ) against r²SCAN+rVV10": {"on_each_member's_sign": {"agree": 2, "disagree": 0}, "on_each_pair's_order": {"agree": 1, "disagree": 0}, "mean_difference": 0.055, "mean_absolute_difference_as_percent_of_the_mean_size": 5.0, "mean_absolute_difference_in_changes_between_members_as_percent_of_their_mean_size": 6.3}, "rev-vdW-DF2 against r²SCAN+rVV10": {"on_each_member's_sign": {"agree": 2, "disagree": 0}, "on_each_pair's_order": {"agree": 1, "disagree": 0}, "mean_difference": -0.04, "mean_absolute_difference_as_percent_of_the_mean_size": 3.6, "mean_absolute_difference_in_changes_between_members_as_percent_of_their_mean_size": 0.0}, "ωB97M-V against r²SCAN+rVV10": {"on_each_member's_sign": {"agree": 2, "disagree": 0}, "on_each_pair's_order": {"agree": 1, "disagree": 0}, "mean_difference": 0.335, "mean_absolute_difference_as_percent_of_the_mean_size": 30.2, "mean_absolute_difference_in_changes_between_members_as_percent_of_their_mean_size": 6.3}, "RPBE against r²SCAN+rVV10": {"on_each_member's_sign": {"agree": 2, "disagree": 0}, "on_each_pair's_order": {"agree": 1, "disagree": 0}, "mean_difference": -0.055, "mean_absolute_difference_as_percent_of_the_mean_size": 5.0, "mean_absolute_difference_in_changes_between_members_as_percent_of_their_mean_size": 6.3}}}, {"quantity": "the saddle's energy from the gas, in eV", "methods_and_checks": ["Plane-wave PAW DFT on slabs in the DFT code, with no zero-point terms. A learned potential proposed the structures, r²SCAN+rVV10 converged them, and any other method is a single point on those. This sort of step missed our check against measurements. Against 3 measured activation energies of hydrides' and HCl's sticking on Si(001) and Ge(001), with zero-point terms added and the lowest of our mechanisms for each, r²SCAN+rVV10 was off by 0.33 eV on average (98% of their mean size), and too low in each. On the same structures the error was 0.26 eV (77%) in HSE06-D3(BJ), 0.21 eV (62%) in rev-vdW-DF2, 0.19 eV (57%) in RPBE. An apparent activation energy of sticking is only a rough measure of the saddle's energy from the gas. RPBE has no dispersion term, so can put a state that dispersion binds, as it does a large adsorbed molecule, far too high. The methods' agreement is therefore also counted without it."], "members": [{"member": "AsH₃(g) → AsH₂* + H*", "r²SCAN+rVV10": 0.38, "HSE06-D3(BJ)": 0.26, "rev-vdW-DF2": 0.47, "RPBE": 0.93, "ωB97M-V": 0.72}, {"member": "Ga(CH₃)₃(g) → Ga(CH₃)₂* + CH₃*", "note": "A path with no barrier was found."}, {"member": "PH₃(g) → PH₂* + H*", "r²SCAN+rVV10": 0.39, "HSE06-D3(BJ)": 0.31, "rev-vdW-DF2": 0.48, "RPBE": 0.94, "ωB97M-V": 0.77}], "agreement": {"margin": 0.03, "all methods but RPBE": {"on_each_member's_sign": {"agree": 2, "disagree": 0}, "on_each_pair's_order": {"agree": 0, "disagree": 0, "too_close_to_tell": 1}}, "all methods": {"on_each_member's_sign": {"agree": 2, "disagree": 0}, "on_each_pair's_order": {"agree": 0, "disagree": 0, "too_close_to_tell": 1}}, "HSE06-D3(BJ) against r²SCAN+rVV10": {"on_each_member's_sign": {"agree": 2, "disagree": 0}, "on_each_pair's_order": {"agree": 0, "disagree": 0, "too_close_to_tell": 1}, "mean_difference": -0.1, "mean_absolute_difference_as_percent_of_the_mean_size": 26.0, "mean_absolute_difference_in_changes_between_members_as_percent_of_their_mean_size": null}, "rev-vdW-DF2 against r²SCAN+rVV10": {"on_each_member's_sign": {"agree": 2, "disagree": 0}, "on_each_pair's_order": {"agree": 0, "disagree": 0, "too_close_to_tell": 1}, "mean_difference": 0.09, "mean_absolute_difference_as_percent_of_the_mean_size": 23.4, "mean_absolute_difference_in_changes_between_members_as_percent_of_their_mean_size": null}, "ωB97M-V against r²SCAN+rVV10": {"on_each_member's_sign": {"agree": 2, "disagree": 0}, "on_each_pair's_order": {"agree": 0, "disagree": 0, "too_close_to_tell": 1}, "mean_difference": 0.36, "mean_absolute_difference_as_percent_of_the_mean_size": 93.5, "mean_absolute_difference_in_changes_between_members_as_percent_of_their_mean_size": null}, "RPBE against r²SCAN+rVV10": {"on_each_member's_sign": {"agree": 2, "disagree": 0}, "on_each_pair's_order": {"agree": 0, "disagree": 0, "too_close_to_tell": 1}, "mean_difference": 0.55, "mean_absolute_difference_as_percent_of_the_mean_size": 142.9, "mean_absolute_difference_in_changes_between_members_as_percent_of_their_mean_size": null}}}, {"quantity": "the adsorption energy, in eV", "methods_and_checks": ["Plane-wave PAW DFT on slabs in the DFT code, with no zero-point terms. A learned potential proposed the structures, r²SCAN+rVV10 converged them, and any other method is a single point on those. This sort of step missed our check against measurements. Against 3 measured activation energies of hydrides' and HCl's sticking on Si(001) and Ge(001), with zero-point terms added and the lowest of our mechanisms for each, r²SCAN+rVV10 was off by 0.33 eV on average (98% of their mean size), and too low in each. On the same structures the error was 0.26 eV (77%) in HSE06-D3(BJ), 0.21 eV (62%) in rev-vdW-DF2, 0.19 eV (57%) in RPBE. An apparent activation energy of sticking is only a rough measure of the saddle's energy from the gas. RPBE has no dispersion term, so can put a state that dispersion binds, as it does a large adsorbed molecule, far too high. The methods' agreement is therefore also counted without it."], "members": [{"member": "AsH₃(g) → AsH₂* + H*", "r²SCAN+rVV10": -0.65, "HSE06-D3(BJ)": -0.82, "rev-vdW-DF2": -0.52, "RPBE": -0.05, "ωB97M-V": -0.65}, {"member": "Ga(CH₃)₃(g) → Ga(CH₃)₂* + CH₃*", "note": "Its own record lists a doubt. A deeper minimum, in which a bond had already parted, isn't counted.", "r²SCAN+rVV10": -1.21, "HSE06-D3(BJ)": -1.34, "rev-vdW-DF2": -0.98, "RPBE": 0.05, "ωB97M-V": -1.17}, {"member": "PH₃(g) → PH₂* + H*", "r²SCAN+rVV10": -0.8, "HSE06-D3(BJ)": -0.93, "rev-vdW-DF2": -0.67, "RPBE": -0.19, "ωB97M-V": -0.76}], "agreement": {"margin": 0.03, "all methods but RPBE": {"on_each_member's_sign": {"agree": 3, "disagree": 0}, "on_each_pair's_order": {"agree": 3, "disagree": 0}}, "all methods": {"on_each_member's_sign": {"agree": 2, "disagree": 1}, "on_each_pair's_order": {"agree": 1, "disagree": 2}}, "HSE06-D3(BJ) against r²SCAN+rVV10": {"on_each_member's_sign": {"agree": 3, "disagree": 0}, "on_each_pair's_order": {"agree": 3, "disagree": 0}, "mean_difference": -0.143, "mean_absolute_difference_as_percent_of_the_mean_size": 16.2, "mean_absolute_difference_in_changes_between_members_as_percent_of_their_mean_size": 7.1}, "rev-vdW-DF2 against r²SCAN+rVV10": {"on_each_member's_sign": {"agree": 3, "disagree": 0}, "on_each_pair's_order": {"agree": 3, "disagree": 0}, "mean_difference": 0.163, "mean_absolute_difference_as_percent_of_the_mean_size": 18.4, "mean_absolute_difference_in_changes_between_members_as_percent_of_their_mean_size": 17.9}, "ωB97M-V against r²SCAN+rVV10": {"on_each_member's_sign": {"agree": 3, "disagree": 0}, "on_each_pair's_order": {"agree": 3, "disagree": 0}, "mean_difference": 0.0267, "mean_absolute_difference_as_percent_of_the_mean_size": 3.0, "mean_absolute_difference_in_changes_between_members_as_percent_of_their_mean_size": 7.1}, "RPBE against r²SCAN+rVV10": {"on_each_member's_sign": {"agree": 2, "disagree": 1}, "on_each_pair's_order": {"agree": 1, "disagree": 2}, "mean_difference": 0.823, "mean_absolute_difference_as_percent_of_the_mean_size": 92.9, "mean_absolute_difference_in_changes_between_members_as_percent_of_their_mean_size": 117.9}}}, {"quantity": "the reaction energy, in eV", "methods_and_checks": ["Plane-wave PAW DFT on slabs in the DFT code, with no zero-point terms. A learned potential proposed the structures, r²SCAN+rVV10 converged them, and any other method is a single point on those. This sort of step missed our check against measurements. Against 3 measured activation energies of hydrides' and HCl's sticking on Si(001) and Ge(001), with zero-point terms added and the lowest of our mechanisms for each, r²SCAN+rVV10 was off by 0.33 eV on average (98% of their mean size), and too low in each. On the same structures the error was 0.26 eV (77%) in HSE06-D3(BJ), 0.21 eV (62%) in rev-vdW-DF2, 0.19 eV (57%) in RPBE. An apparent activation energy of sticking is only a rough measure of the saddle's energy from the gas. RPBE has no dispersion term, so can put a state that dispersion binds, as it does a large adsorbed molecule, far too high. The methods' agreement is therefore also counted without it."], "members": [{"member": "AsH₃(g) → AsH₂* + H*", "r²SCAN+rVV10": -0.98, "HSE06-D3(BJ)": -1.16, "rev-vdW-DF2": -0.85, "RPBE": -0.36, "ωB97M-V": -0.98}, {"member": "Ga(CH₃)₃(g) → Ga(CH₃)₂* + CH₃*", "note": "Its own record lists a doubt. A deeper minimum, in which a bond had already parted, isn't counted.", "r²SCAN+rVV10": -1.47, "HSE06-D3(BJ)": -1.65, "rev-vdW-DF2": -1.26, "RPBE": -0.37, "ωB97M-V": -1.46}, {"member": "PH₃(g) → PH₂* + H*", "r²SCAN+rVV10": -0.8, "HSE06-D3(BJ)": -0.95, "rev-vdW-DF2": -0.68, "RPBE": -0.21, "ωB97M-V": -0.79}], "agreement": {"margin": 0.03, "all methods but RPBE": {"on_each_member's_sign": {"agree": 3, "disagree": 0}, "on_each_pair's_order": {"agree": 3, "disagree": 0}}, "all methods": {"on_each_member's_sign": {"agree": 3, "disagree": 0}, "on_each_pair's_order": {"agree": 2, "disagree": 0, "too_close_to_tell": 1}}, "HSE06-D3(BJ) against r²SCAN+rVV10": {"on_each_member's_sign": {"agree": 3, "disagree": 0}, "on_each_pair's_order": {"agree": 3, "disagree": 0}, "mean_difference": -0.17, "mean_absolute_difference_as_percent_of_the_mean_size": 15.7, "mean_absolute_difference_in_changes_between_members_as_percent_of_their_mean_size": 4.5}, "rev-vdW-DF2 against r²SCAN+rVV10": {"on_each_member's_sign": {"agree": 3, "disagree": 0}, "on_each_pair's_order": {"agree": 3, "disagree": 0}, "mean_difference": 0.153, "mean_absolute_difference_as_percent_of_the_mean_size": 14.2, "mean_absolute_difference_in_changes_between_members_as_percent_of_their_mean_size": 13.4}, "ωB97M-V against r²SCAN+rVV10": {"on_each_member's_sign": {"agree": 3, "disagree": 0}, "on_each_pair's_order": {"agree": 3, "disagree": 0}, "mean_difference": 0.00667, "mean_absolute_difference_as_percent_of_the_mean_size": 0.6, "mean_absolute_difference_in_changes_between_members_as_percent_of_their_mean_size": 1.5}, "RPBE against r²SCAN+rVV10": {"on_each_member's_sign": {"agree": 3, "disagree": 0}, "on_each_pair's_order": {"agree": 2, "disagree": 0, "too_close_to_tell": 1}, "mean_difference": 0.77, "mean_absolute_difference_as_percent_of_the_mean_size": 71.1, "mean_absolute_difference_in_changes_between_members_as_percent_of_their_mean_size": 76.1}}}]}